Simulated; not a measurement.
{"formula": "Sr6PdAg5", "space_group": "Cmmm", "property": "electric field gradients and quadrupole couplings", "method": {"name": "r²SCAN", "program": "dft", "known_error": "In our tests on 74 crystals, 83 quadrupole couplings of various elements lay typically 10% from the measured ones, and within 25% four times in five, though small ones can be far off."}, "caution": "Some of these results are doubtful; see the notes after them.", "values": {"sites": null}, "structure": {"cell": {"a": 5.448, "b": 16.34, "c": 7.764}, "sites": [["Sr", "4k", 0, 0, 0.242], ["Sr", "8n", 0, 0.3371, 0.2467], ["Pd", "2b", 0.5, 0, 0], ["Ag", "2c", 0.5, 0, 0.5], ["Ag", "4i", 0, 0.1704, 0], ["Ag", "4j", 0, 0.1675, 0.5]], "relaxed_in": "r²SCAN", "starting_structure": "a calculated one from the Alexandria database"}, "ground_state": {"method": "r²SCAN", "program": "dft", "energy_above_hull_meV_per_atom": 66, "magnetic_order": "none"}, "notes_on_the_results": {"notes": ["The gradients are for atoms at rest. Vzz is the tensor's principal value of largest size, in 10²¹ V/m², and η its asymmetry. C_Q is the size of eQVzz/h, for ¹⁰⁵Pd, which has spin 5/2 and Q = +660 mb (Stone, IAEA, INDC(NDS)-0833, 2021). A site's number counts its element's sites in the structure's order. None is given as a value, since a gradient at Pd didn't settle.", "The gradient at Pd didn't settle, since its Vzz of about −0.18 changes by 0.21 on a coarser mesh of k-points.", "Vzz at other sites: Sr1 +0.93, Sr2 −0.60, Ag1 −1.50, Ag2 −0.97, Ag3 +0.47. Vzz at Sr2, Ag2 and Ag3 is unsure, since it changes much with the k-points.", "At another element's site that isn't called unsure, a coarser mesh of k-points may change the gradient by up to a quarter, or by 0.04 × 10²¹ V/m² where it is small."]}, "run_times": {"this_property": ["r²SCAN single point with electric field gradients, 2 runs (12 atoms): 8 s (270 k-points) and 18 s (540 k-points) on 16 vCPUs."]}}